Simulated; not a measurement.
{"formula": "VOSe", "space_group": "P3m1", "property": "orbital make-up of the electronic states", "method": {"name": "r²SCAN+rVV10, with Löwdin's projections of the states", "program": "our DFT code", "known_error": "In our tests on 61 crystals, our DFT code and VASP agreed within 0.05 eV on a centre and 1 point on a share nine times in ten, but another choice of orbitals often changes a share by 10 to 60% of itself, and typically moves a centre by 0.1 eV, or by 0.3 for an early metal's d and 0.7 for a metal's p."}, "notes": ["Our DFT code projects the states on free atoms' orbitals, made orthogonal by Löwdin's method, and our own script averages over energy, so counts and shares are approximate.", "A shell's centre is the mean energy of the middle 80% of its filled states, over all its element's atoms, and its marks are the means around their 10% and 90% points. Its count includes its share of the bonds, so a formally empty shell has one too.", "What a shell has below the lowest energy that is counted, as in the 2s bands of N, O and F, is left out, so its count can be short.", "Energies are from the Fermi level, and states are counted down to −12 eV. A shell may have gaps between its marks, so its centre is a mean and needn't be a level. Weight in a distant band can pull a mark far out, and the centre too.", "Densities of states are of both spins, and are converged to about 5%, except beside narrow peaks and in dips. Those at the Fermi level are averaged over about 0.1 eV, so beside a steep edge they take in its tail.", "The rest of the states lies in shells that aren't named, such as most elements' outer s, or in no orbital, as between the atoms. Most metals' empty p shells aren't projected on, so their neighbours' counts and shares take in part of that weight.", "These states are calculated without spin–orbit coupling, which would split Se 4p.", "The remaining notes are on the crystal's structure and ground state.", "Without a U, r²SCAN+rVV10 can turn an insulating oxide or halide with moments into a metal.", "r²SCAN+rVV10 can give a metal moments that are too large, or that the real one lacks, and can choose the wrong order."], "structure": {"cell": {"a": 3.14, "c": 5.467}, "sites": [["V", "1a", 0, 0, 0], ["O", "1b", "1/3", "2/3", 0.1269], ["Se", "1c", "2/3", "1/3", 0.6755]], "relaxed_in": "r²SCAN+rVV10", "starting_structure": "a calculated one from the Alexandria database"}, "values": {"filled_shells": {"V 3d": {"electrons_per_atom": 3.3, "centre_eV": -3.0, "lower_mark_eV": -6.3, "upper_mark_eV": -0.4}, "O 2p": {"electrons_per_atom": 4.9, "centre_eV": -5.56, "lower_mark_eV": -6.6, "upper_mark_eV": -3.2}, "Se 4p": {"electrons_per_atom": 4.2, "centre_eV": -3.42, "lower_mark_eV": -6.0, "upper_mark_eV": -1.4}}, "states_at_the_fermi_level_per_eV_per_atom": 0.61, "mean_states_per_eV_per_atom_in_ranges_from_the_fermi_level": {"−1.5 to 0 eV": 0.39, "−0.3 to 0 eV": 0.28, "0 to 0.3 eV": 0.66, "0 to 1.5 eV": 0.66}, "shares_at_the_fermi_level_percent": {"V 3d": 75, "Se 4p": 21, "O 2p": 3, "the rest": 1}, "states_at_the_fermi_level_per_eV_per_atom_of_its_element": {"V 3d": 1.38, "O 2p": 0.051, "Se 4p": 0.39}}, "ground_state": {"method": "r²SCAN+rVV10", "program": "our DFT code", "energy_above_hull_meV_per_atom": 184, "magnetic_order": "ferromagnetic"}, "notes_on_the_results": {"notes": ["Within 1.5 eV of the Fermi level the density of states, per eV and atom and averaged over about 0.1 eV, is highest (1.14) at +1.30 eV. Within 1.5 eV of the Fermi level it is lowest (0.12) at −1.00 eV."]}, "run_times": {"this_property": ["Our DFT code, r²SCAN+rVV10 single point with density of states (3 atoms, 1,183 k-points, 6,912-point k-mesh for the density of states, spin-polarised): 20 s on 16 vCPUs (AMD EPYC)."]}}